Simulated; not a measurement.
{"formula": "Pt2AlSn", "space_group": "P2_1/m", "property": "relaxed structure and formation energy", "method": {"name": "r²SCAN", "program": "our DFT code", "known_error": "On alloys and other crystals with few anions or none in our tests, it missed measured formation enthalpies by 0.05 eV per atom and volumes by 1.5% on average. Its competing phases and elements may have used any of our builds. Put on one zero, their energies agreed within 0.13 meV per atom in nine of ten, but about one magnetic run in fifty ended in another state."}, "notes": ["A learned potential took the relaxation's first steps, and DFT finished it. No distortion of lower symmetry was looked for, except any that an order of spins or orbitals brings, so the crystal may be unstable against one.", "The values with spin–orbit coupling rest on a further run, with no atom moved. All the others leave it out. In our tests on six compounds, our DFT code and VASP differed by 0.01 eV per atom on average in the coupling's effect on the formation energy.", "The hull is built from a list of measured and predicted phases of these elements, in the same method. Most of those were relaxed by a learned potential and then loosely by DFT, which in a few left the potential's cell as it was.", "In our tests the cohesive energies of 22 transition metals missed by 0.4 eV per atom on average, and a compound carries its elements' errors in proportion.", "The states at the Fermi level are averaged over about 0.1 eV.", "The formation energy is relative to fcc Pt, fcc Al and grey Sn.", "Our list of phases has no other structure of this formula, so none was compared.", "r²SCAN puts grey tin, the reference for Sn, about 0.1 eV per atom too far below white tin, the metal (against the real difference in Mehl et al., arXiv:2010.07168). So a metal's formation energy can be about 0.1 eV too high for each Sn atom, as our fit to measured intermetallics also finds, with a wide scatter. That changes its energy above the hull only where elemental Sn is a competing phase."], "values": {"formation_energy_eV_per_atom": -0.782, "energy_above_hull_meV_per_atom": 76, "cohesive_energy_eV_per_atom": 5.34, "band_gap_eV": 0.0, "states_at_fermi_level_per_eV_per_atom": 0.31, "unenhanced_sommerfeld_coefficient_mJ_per_K2_per_mol_of_atoms": 0.74, "density_g_per_cm3": 12.34, "volume_Å3_per_atom": 18.03, "magnetic_order": "none", "formation_energy_with_spin_orbit_eV_per_atom": -0.751, "band_gap_with_spin_orbit_eV": 0.0, "states_at_fermi_level_with_spin_orbit_per_eV_per_atom": 0.32, "dimensions_of_bonding": 3, "is_polar": false, "nearest_neighbours_Å": {"Pt–Al": 2.55, "Pt–Sn": 2.76}, "neighbours": {"Pt": "3 Al (2 at 2.55 and 1 at 2.58 Å), 3 Pt (1 at 2.72, 1 at 2.76 and 1 at 3.07 Å) and 3 Sn (1 at 2.76, 1 at 2.77 and 1 at 2.78 Å)", "Al": "6 Pt (4 at 2.55 and 2 at 2.58 Å) and 2 Al at 3.19 Å", "Sn": "6 Pt (2 at 2.76, 2 at 2.77 and 2 at 2.78 Å)"}, "shortest_distances_of_other_pairs_Å": {"Al–Sn": 3.49, "Sn–Sn": 3.56}, "lowest_mixture_of_other_formulas": [{"formula": "PtAl", "space_group": "P2_13", "share_of_atoms": 0.5, "formation_energy_eV_per_atom": -1.11, "structure_is_from": "the Materials Project"}, {"formula": "PtSn", "space_group": "P6_3/mmc", "share_of_atoms": 0.5, "formation_energy_eV_per_atom": -0.607, "structure_is_from": "the Materials Project"}], "energy_above_that_mixture_meV_per_atom": 76}, "structure": {"cell": {"a": 4.013, "b": 5.481, "c": 6.61, "beta": 97.31}, "sites": [["Pt", "4f", 0.1953, 0.0018, 0.2152], ["Al", "2e", 0.6643, 0.25, 0.0872], ["Sn", "2e", 0.2657, 0.25, 0.5823]], "relaxed_in": "r²SCAN", "before_relaxation": {"source": "a calculated one from the Alexandria database", "space_group": "P2_1/m", "cell": {"a": 4.055, "b": 5.517, "c": 6.645, "beta": 97.02}, "sites": [["Pt", "4f", 0.1926, 0.0017, 0.2138], ["Al", "2e", 0.6637, 0.25, 0.089], ["Sn", "2e", 0.2691, 0.25, 0.5833]]}}, "notes_on_the_results": {"notes": ["No lower state came from starting with parallel spins."]}, "run_times": {"relaxation_and_ground_state": ["The learned potential PET-MAD, first guess at the structure, which DFT may not use (8 atoms): 15 s on 4 vCPUs (AMD EPYC).", "Our DFT code, r²SCAN single point, 4 runs (8 atoms): from 10 s (224 k-points, light settings) to 17 s (224 k-points, spin-polarised, light settings) on 4 vCPUs (AMD EPYC), summing to 55 s.", "Our DFT code, r²SCAN single point (8 atoms, 624 k-points): 9 s on 16 vCPUs (AMD EPYC).", "Our DFT code, r²SCAN relaxation, 2 runs (8 atoms): 12 s (270 k-points, 8 steps) and 20 s (624 k-points, 6 steps) on 16 vCPUs (AMD EPYC).", "Our DFT code, r²SCAN single point with band energies (8 atoms, 300 k-points, bands at 423 k-points): 11 s on 16 vCPUs (AMD EPYC).", "Our DFT code, r²SCAN single point with density of states (8 atoms, 126 k-points, 1,008-point k-mesh for the density of states): 8 s on 16 vCPUs (AMD EPYC).", "Our DFT code, r²SCAN+SOC single point with density of states (8 atoms, 126 k-points, 1,008-point k-mesh for the density of states): 24 s on 16 vCPUs (AMD EPYC).", "Together these used 27 vCPU-minutes."]}}